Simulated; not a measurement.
{"formula": "Mg2ZnTeO6", "space_group": "R3", "property": "Seebeck coefficient against doping and temperature", "of": {"carriers": "holes"}, "method": {"name": "Boltzmann equation at a constant relaxation time, on HSE06's bands with spin–orbit coupling, as our own script fitted them to its levels and r²SCAN's", "program": "The DFT code and BoltzTraP2 26.3.1", "known_error": "In our only tests with gaps over 1 eV in r²SCAN, on three oxides and TiCoSb, whose gaps reach 2.2 eV, it fell short of all 14 measured coefficients, typically by a third."}, "notes": ["BoltzTraP2 interpolated the bands from 156 k-points that symmetry leaves distinct, and misses further points near the edges by about 1 meV.", "Each mass is that of one parabolic band with as many holes and the same conductivity or Seebeck coefficient.", "The values without an axis are for grains of all orientations side by side.", "While one sign of carrier conducts, the coefficient depends on how the relaxation time changes with energy, and not on its length. The second set of values has scattering in proportion to the density of states, which in doped crystals missed measurements by more, nearly always falling short, and sometimes had the wrong sign.", "Doping only moves the Fermi level in the static crystal's bands, which is crude at 10²¹ per cm³. Phonon drag and polarons are left out, and whether the crystal can be so doped or so heated isn't calculated.", "The remaining notes are on the crystal's structure and ground state.", "The gap in r²SCAN is typically 20 to 30% too narrow, by our tests."], "caution": "Some of these results are doubtful; see the notes after them.", "values": {"net_doping_per_cm3": [1e+18, 1e+19, 1e+20, 1e+21], "seebeck_coefficient_microvolt_per_K": {"300 K": [759, 561, 366, 189], "600 K": [835, 636, 438, 241], "900 K": [868, 669, 471, 272]}, "seebeck_coefficient_with_scattering_by_density_of_states_microvolt_per_K": {"300 K": [637, 439, 248, 94], "600 K": [765, 567, 370, 182], "900 K": [826, 627, 429, 236]}, "seebeck_coefficient_by_axis_microvolt_per_K": {"a": {"300 K": [771, 573, 378, 200], "600 K": [841, 642, 444, 246], "900 K": [871, 672, 474, 275]}, "c": {"300 K": [745, 547, 352, 174], "600 K": [827, 629, 430, 234], "900 K": [863, 664, 466, 268]}}, "conductivity_over_relaxation_time_1e18_per_ohm_m_s": {"300 K": [0.0083, 0.083, 0.82, 7.6], "600 K": [0.0054, 0.054, 0.54, 5.1], "900 K": [0.0039, 0.039, 0.39, 3.7]}, "conductivity_over_relaxation_time_by_axis_1e18_per_ohm_m_s": {"a": {"300 K": [0.0066, 0.066, 0.66, 6.3], "600 K": [0.0047, 0.047, 0.47, 4.4], "900 K": [0.0034, 0.034, 0.34, 3.3]}, "c": {"300 K": [0.012, 0.12, 1.1, 10], "600 K": [0.0069, 0.069, 0.69, 6.4], "900 K": [0.0048, 0.048, 0.48, 4.6]}}, "fermi_level_below_the_valence_band_top_eV": {"300 K": [-0.15, -0.09, -0.03, 0.04], "600 K": [-0.38, -0.26, -0.14, -0.02], "900 K": [-0.63, -0.45, -0.28, -0.09]}, "conductivity_mass_in_electron_masses": {"300 K": [3.4, 3.4, 3.4, 3.7], "600 K": [5.2, 5.2, 5.2, 5.5], "900 K": [7.2, 7.2, 7.2, 7.6]}, "seebeck_mass_in_electron_masses": {"300 K": [7.8, 7.8, 8.0, 8.7], "600 K": [7.0, 7.0, 7.0, 6.8], "900 K": [6.0, 6.0, 6.0, 5.9]}, "highest_power_factor_over_relaxation_time_1e10_W_per_m_K2_s": {"300 K": 27, "600 K": 30, "900 K": 28}, "doping_at_that_power_factor_per_cm3": {"300 K": 1e+21, "600 K": 1e+21, "900 K": 1e+21}, "seebeck_coefficient_at_that_power_factor_microvolt_per_K": {"300 K": 189, "600 K": 241, "900 K": 272}, "gap_of_these_bands_eV": 4.17}, "structure": {"cell": {"a": 5.161, "c": 13.894}, "sites": [["Mg", "3a", 0, 0, 0], ["Mg", "3a", 0, 0, 0.49], ["Zn", "3a", 0, 0, 0.2162], ["Te", "3a", 0, 0, 0.6953], ["O", "9b", 0.001, 0.7099, 0.6043], ["O", "9b", 0.0299, 0.3351, 0.7639]], "relaxed_in": "r²SCAN", "starting_structure": "a calculated one from the Alexandria database"}, "ground_state": {"method": "r²SCAN", "program": "dft", "energy_above_hull_meV_per_atom": 25, "magnetic_order": "none"}, "notes_on_the_results": {"notes": ["The bands are r²SCAN's, corrected by a fit to HSE06's own levels at 46 k-points. Near the edges the fit misses a point that is left out of it by about 3 meV, on average.", "The bands have a gap of 4.17 eV, against a gap of 2.99 eV in r²SCAN with spin–orbit coupling.", "Within 0.3 eV of their top, the valence bands have maxima at a point near k = (0, 0, 0.61) (2 valleys), at the zone-boundary point k = (0, 0.5, 1) (3 valleys, 0.06 eV lower), at the zone-boundary point k = (0, 0, 1.5) (one valley, 0.21 eV lower) and at a point near k = (0.14, 0.43, 0.25) (6 valleys, in one spin–orbit branch, 0.27 eV lower). Here k is in the reciprocal axes of the conventional cell. Valleys with a barrier of under 15 meV between them count as one. Where the coupling parts the spins, a valley that is named for a point may lie beside it.", "The highest power factor is sought among the dopings of 10¹⁷ to 10²¹ per cm³ that give the coefficient the carriers' own sign, and leave the Fermi level within 0.5 eV of the gap. At 300, 600 and 900 K it is still rising at one of those limits."]}, "run_times": {"this_property": ["r²SCAN+SOC single point with band energies, 4 runs (10 atoms, 98 k-points): from 6 s (bands at 28 k-points) to 10 s (bands at 103 k-points) on 16 vCPUs (AMD EPYC), summing to 31 s.", "Gaussian-process model of a hybrid's correction to the bands, 3 runs: 1 to 2 s each on 4 vCPUs (AMD EPYC), summing to 5 s.", "HSE06+SOC single point with band energies, 2 runs (10 atoms, 50 k-points, light settings): 60 s (bands at 20 k-points) and 62 s (bands at 16 k-points) on 16 vCPUs (AMD EPYC).", "BoltzTraP2, band interpolation and Boltzmann transport (10 atoms, 20 bands, 156 irreducible k-points): 12 s on 4 vCPUs (AMD EPYC).", "BoltzTraP2, band interpolation and search for valleys (10 atoms, 20 bands, 156 irreducible k-points): 3 s on 4 vCPUs (AMD EPYC).", "Together these used 42 vCPU-minutes."]}}